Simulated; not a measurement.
{"formula": "Ag2InAl2", "space_group": "P4/mbm", "property": "orbital make-up of the electronic states", "method": {"name": "r²SCAN, with Löwdin's projections of the states", "program": "our DFT code", "known_error": "In our tests on 61 crystals, our DFT code and VASP agreed within 0.05 eV on a centre and 1 point on a share nine times in ten, but another choice of orbitals often changes a share by 10 to 60% of itself, and typically moves a centre by 0.1 eV, or by 0.3 for an early metal's d and 0.7 for a metal's p."}, "notes": ["Our DFT code projects the states on free atoms' orbitals, made orthogonal by Löwdin's method, and our own script averages over energy, so counts and shares are approximate.", "A shell's centre is the mean energy of the middle 80% of its filled states, over all its element's atoms, and its marks are the means around their 10% and 90% points. Its count includes its share of the bonds, so a formally empty shell has one too.", "Energies are from the Fermi level, and states are counted down to −12 eV, or −17 for In 5s, In 5p and Al 3p. A shell may have gaps between its marks, so its centre is a mean and needn't be a level. Weight in a distant band can pull a mark far out, and the centre too.", "Densities of states are of both spins, and are converged to about 5%, except beside narrow peaks and in dips. Those at the Fermi level are averaged over about 0.1 eV, so beside a steep edge they take in its tail.", "The rest of the states lies in shells that aren't named, such as most elements' outer s, or in no orbital, as between the atoms. Most metals' empty p shells aren't projected on, so their neighbours' counts and shares take in part of that weight.", "These states are calculated without spin–orbit coupling, which would split In 5p."], "values": {"filled_shells": {"Ag 4d": {"electrons_per_atom": 9.7, "centre_eV": -5.66, "lower_mark_eV": -6.8, "upper_mark_eV": -4.4}, "In 5s": {"electrons_per_atom": 1.3, "centre_eV": -4.99, "lower_mark_eV": -8.6, "upper_mark_eV": -0.9}, "In 5p": {"electrons_per_atom": 1.9, "centre_eV": -3.92, "lower_mark_eV": -7.8, "upper_mark_eV": -0.7}, "Al 3p": {"electrons_per_atom": 2.4, "centre_eV": -3.83, "lower_mark_eV": -7.8, "upper_mark_eV": -0.7}}, "states_at_the_fermi_level_per_eV_per_atom": 0.28, "mean_states_per_eV_per_atom_in_ranges_from_the_fermi_level": {"−1.5 to 0 eV": 0.3, "−0.3 to 0 eV": 0.29, "0 to 0.3 eV": 0.27, "0 to 1.5 eV": 0.35}, "shares_at_the_fermi_level_percent": {"Al 3p": 38, "In 5p": 23, "In 5s": 8, "Ag 4d": 7, "the rest": 24}, "states_at_the_fermi_level_per_eV_per_atom_of_its_element": {"Ag 4d": 0.05, "In 5s": 0.11, "In 5p": 0.32, "Al 3p": 0.26}}, "structure": {"cell": {"a": 8.223, "c": 2.796}, "sites": [["Ag", "4g", 0.1737, 0.6737, 0], ["In", "2b", 0, 0, 0.5], ["Al", "4h", 0.3783, 0.8783, 0.5]], "relaxed_in": "r²SCAN", "starting_structure": "a calculated one from the Alexandria database"}, "ground_state": {"method": "r²SCAN", "program": "our DFT code", "energy_above_hull_meV_per_atom": 112, "magnetic_order": "none"}, "notes_on_the_results": {"notes": ["Within 1.5 eV of the Fermi level the density of states, per eV and atom and averaged over about 0.1 eV, is highest (0.42) at +0.50 eV. Within 1.5 eV of the Fermi level it is lowest (0.26) at −1.45 eV."]}, "run_times": {"this_property": ["Our DFT code, r²SCAN single point with density of states (10 atoms, 325 k-points, 1,472-point k-mesh for the density of states): 19 s on 16 vCPUs (Intel Xeon)."]}}